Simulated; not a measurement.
{"formula": "K3V(PO4)2", "space_group": "P-3m1", "property": "magnetic ground state among collinear orders", "method": {"name": "r²SCAN+U (U = 1 eV on V)", "program": "dft", "known_error": "On oxides and halides with a U in our tests, it told rightly whether a magnet has a net moment or is an antiferromagnet in 158 of 184, missed measured ordered moments by 0.3 μB on average, and gave an order to 10 of 11 that really have none. Its competing phases and elements may have used any of our builds. Put on one zero, their energies agreed within 0.13 meV per atom in nine of ten, but about one magnetic run in fifty ended in another state."}, "notes": ["The moments are spins alone, and a site's is that within a sphere whose radius is about 0.4 of its atom's shortest bond.", "In our tests on oxides, the gap in r²SCAN with a U missed measured ones by 0.5 eV on average, and was about as often too wide as too narrow.", "The nearest spins form triangles, whose three spins can't all be opposed. So a non-collinear order, which this search leaves out, may be lower."], "caution": "Some of these results are doubtful; see the notes after them.", "structure": {"cell": {"a": 5.393, "c": 7.494}, "sites": [["K", "1a", 0, 0, 0], ["K", "2d", "1/3", "2/3", 0.2706], ["V", "1b", 0, 0, 0.5], ["P", "2d", "1/3", "2/3", 0.7258], ["O", "2d", "1/3", "2/3", 0.9266], ["O", "6i", 0.1771, 0.8229, 0.6552]], "relaxed_in": "r²SCAN+U (U = 1 eV on V)", "starting_structure": "a calculated one from the Alexandria database"}, "values": {"magnetic_order": "antiferromagnetic", "kind_of_order_is_decided_in_this_method": true, "net_moment_μB_per_formula_unit": 0.0, "site_moments_μB": {"V": [1.57, -1.57]}, "list_of_orders": [{"order": "the ground state's order (spins opposed in 2/3 of the V–V pairs at 5.39 Å and all at 7.49 Å)", "energy_meV_per_magnetic_atom": -4.2}, {"order": "spins opposed in 2/3 of the V–V pairs at 5.39 Å and none at 7.49 Å", "energy_meV_per_magnetic_atom": -4.1}, {"order": "spins opposed in none of the V–V pairs at 5.39 Å and all at 7.49 Å", "energy_meV_per_magnetic_atom": 0.0}, {"order": "parallel spins", "energy_meV_per_magnetic_atom": 0}]}, "ground_state": {"method": "r²SCAN+U", "program": "dft", "energy_above_hull_meV_per_atom": 16}, "notes_on_the_results": {"notes": ["By their coarse meshes of k-points, the list's energies can be several meV off.", "The crystal lies 16 meV per atom above another structure of this formula, in space group P2_1/c.", "Spins are opposed in 2/3 of the V–V pairs at 5.39 Å and in all at 7.49 Å. The spins form alternating (011) layers, 4.0 Å apart.", "This is the lowest state found from five collinear starts. The list's distances and energies, per V, are from rougher runs with fewer k-points, on the structure relaxed from parallel spins. With the full k-points, and relaxed only where that promised a gain, this state lies 4.1 meV per V below parallel spins. Relaxing this order promised next to no gain, so its structure is the one to which the parallel start relaxed. The list leaves out the state without moments, which lies at +1899.", "The electrons with a U may settle in several states, and this is the lowest that a search found in this cell."]}}